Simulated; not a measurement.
{"formula": "NiU2O6", "space_group": "P321", "property": "refractive index and optical absorption", "method": {"name": "r²SCAN+U by independent particles, moved to HSE06's gap, without excitons, local fields, phonons or spin–orbit coupling", "program": "dft", "known_error": "We have no test on magnets, and in our tests on 54 other crystals with direct gaps over 1.2 eV, it missed the refractive index measured below the gap by 3% on average."}, "notes": ["Spin–orbit coupling, which is left out, splits a partly filled f shell, and may change the gap and this spectrum markedly.", "The onsets share the error of HSE06's gap. We have no test on such magnets, and in our tests on four magnetic dioxides of actinides HSE06 missed the measured gap by 0.3 eV on average.", "The remaining notes are on the crystal's structure and ground state.", "The ground state's moments on uranium are the spins alone, without the orbital moments that spin–orbit coupling brings. The real moments on uranium, and their order, may be quite different, or they may vanish.", "In our tests on oxides, the gap in r²SCAN with a U missed measured ones by 0.5 eV on average, and was about as often too wide as too narrow.", "With spin–orbit coupling a gap in r²SCAN+U is usually too narrow, so it needn't be nearer the real one than the gap without.", "r²SCAN+U can choose the wrong magnetic order, or give one to a crystal that really has none."], "values": {"refractive_index_at_long_wavelengths": 2.17, "electronic_permittivity": 4.7, "refractive_index_at_589_nm": 2.23, "refractive_index_at_589_nm_by_polarisation": {"across c": 2.23, "along c": 2.24}, "birefringence_at_long_wavelengths": 0.011, "birefringence_at_589_nm": 0.014, "abbe_number": 26, "onset_of_direct_absorption_at_1_per_μm_eV": 3.85, "onset_above_band_gap_eV": 0.21, "onset_of_direct_absorption_at_10_per_μm_eV": 4.61, "direct_absorption_at_589_nm_per_μm": 0, "efficiency_of_an_ideal_solar_cell_0.5_μm_thick_by_direct_absorption_percent": 0.2}, "structure": {"cell": {"a": 9.066, "c": 5.031}, "sites": [["Ni", "1a", 0, 0, 0], ["Ni", "2d", "1/3", "2/3", 0.4958], ["U", "3e", 0.356, 0, 0], ["U", "3f", 0.6904, 0, 0.5], ["O", "6g", 0.097, 0.2209, 0.224], ["O", "6g", 0.1136, 0.5695, 0.2658], ["O", "6g", 0.2208, 0.4468, 0.7272]], "relaxed_in": "r²SCAN+U (U = 2.4 eV on Ni and 1 eV on uranium)", "starting_structure": "a calculated one from the Materials Project"}, "ground_state": {"method": "r²SCAN+U", "program": "dft", "energy_above_hull_meV_per_atom": 0, "magnetic_order": "ferrimagnetic"}, "notes_on_the_results": {"notes": ["Every transition is moved up by 1.39 eV, which makes the least direct gap 3.73 eV, as in HSE06. The band gap in HSE06 is 3.64 eV, and without a phonon or the flip of a spin nothing is absorbed between the two.", "The transition across r²SCAN+U's least direct gap, at L, is forbidden or nearly so: its Kane energy 2|p|²/m is under 0.01 eV. The first transition at that point whose mean Kane energy is 1 eV or more lies 2.01 eV higher.", "Some polarisation reaches 1 per μm at 3.84 eV, and at 3.96 eV all of them do, a spread of 0.12 eV. By axis, it is first reached at 3.84 eV across c and 3.96 eV along c.", "Up to 11 eV, the mean ε₂, smoothed, has peaks of 5.0 at 7.2 eV and 5.1 at 8.3 eV.", "In a magnet one shift for all transitions is crude, and those within an ion's own shell, which colour many such crystals, are missing. With uranium, spin–orbit coupling could lower the edge by anything from almost nothing to about 1.2 eV, depending on which states form it. If p, d or f levels of uranium form a band edge, spin–orbit coupling mixes them, which can brighten a weak or forbidden transition, though not one that parity forbids, and can shrink the spread between polarisations. r²SCAN+U misplaces the f levels of uranium, so the transitions from or to them are unreliable."]}, "run_times": {"this_property": ["HSE06 single point with band energies, 2 runs (27 atoms, 36 k-points, bands at 4 k-points, spin-polarised): 9.8 to 13 min each on 16 vCPUs (AMD EPYC).", "PBEsol+U single point, 2 runs (27 atoms, 9 k-points, spin-polarised): 33 to 49 s each on 4 vCPUs (AMD EPYC).", "PBEsol+U search for the lowest filling of the orbitals (27 atoms, 9 k-points, spin-polarised, light settings): 2.8 min on 4 vCPUs (AMD EPYC).", "r²SCAN+U single point with independent-particle optics, 2 runs (27 atoms, 128 k-points, spin-polarised): 2.5 min (1 k-point for the optics, 125 empty bands) and 18 min (165 empty bands) on 16 vCPUs (AMD EPYC).", "Together these used 12 vCPU-hours."]}}